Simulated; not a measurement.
{"series": "Ions by the loss of CO from RhH(CO)ₙ, in the gas", "what_changes": "the number of CO ligands, n", "about": "These values are gathered from the members' own records, and the series may have further members that aren't given here. A pair of members is compared in the methods that have both. The methods disagree on it if two put it in opposite orders, each by more than any stated margin, and it's otherwise too close to tell if one is within that margin. Signs are counted likewise. A percentage is null where the mean size is within the margin. Agreement between methods doesn't show that they're right.", "quantities": [{"quantity": "the threshold at 0 K of dissociative ionisation, in eV", "methods_and_checks": ["A threshold is the least energy that an electron has to bring for the parts at rest, with no barrier or resonance calculated, and a negative one means that the step gives out energy. Single points in PySCF, in a triple-zeta basis with diffuse functions (quadruple zeta for CCSD(T)), on ωB97X-D3(BJ) structures, with a shared spin–orbit shift and, unless the value is vertical, zero-point energy. A member may never have been made. Each ion has the lowest form that any start reached. Other isomers weren't searched for, and may lie lower. The check that follows covers only the members that are marked as within it. On 16 measured thresholds of dissociative ionisation (of halomethanes, three hydrides and three carbonyls), ωB97M-V is off by a mean of 0.25 eV (2.1%), which passes the limit of 3% that was set beforehand, as do its trends."], "members": [{"member": "e⁻ + RhH(CO) → RhH⁺ + CO + 2 e⁻", "note": "ωB97M-V is 0.46 eV from CCSD(T) for this value, so the main value is unsure. CCSD(T) is unsure, since its triples move it by 0.63 eV for this value.", "ωB97M-V": 10.06, "PBE0-D3(BJ)": 10.63, "r²SCAN-D4": 11.08, "B2GP-PLYP-D3(BJ)": 10.79, "CCSD(T)": 10.52}, {"member": "e⁻ + RhH(CO)2 → RhH(CO)⁺ + CO + 2 e⁻", "ωB97M-V": 9.51, "PBE0-D3(BJ)": 9.87, "r²SCAN-D4": 10.14, "B2GP-PLYP-D3(BJ)": 10.05, "CCSD(T)": 9.82}, {"member": "e⁻ + RhH(CO)3 → RhH(CO)2⁺ + CO + 2 e⁻", "ωB97M-V": 9.26, "PBE0-D3(BJ)": 9.65, "r²SCAN-D4": 9.94, "B2GP-PLYP-D3(BJ)": 9.83, "CCSD(T)": 9.54}, {"member": "e⁻ + RhH(CO)4 → RhH(CO)3⁺ + CO + 2 e⁻", "note": "ωB97M-V lies 0.43 eV outside the other functionals' range for this value, so the main value is unsure. In smaller compounds of transition metals where it did so, CCSD(T) usually lay towards the others.", "ωB97M-V": 8.85, "PBE0-D3(BJ)": 9.28, "r²SCAN-D4": 9.64, "B2GP-PLYP-D3(BJ)": 9.58}], "agreement": {"margin": 0.05, "all methods": {"on_each_member's_sign": {"agree": 4, "disagree": 0}, "on_each_pair's_order": {"agree": 6, "disagree": 0}}, "PBE0-D3(BJ) against ωB97M-V": {"on_each_member's_sign": {"agree": 4, "disagree": 0}, "on_each_pair's_order": {"agree": 6, "disagree": 0}, "mean_difference": 0.438, "mean_absolute_difference_as_percent_of_the_mean_size": 4.6, "mean_absolute_difference_in_changes_between_members_as_percent_of_their_mean_size": 17.3}, "r²SCAN-D4 against ωB97M-V": {"on_each_member's_sign": {"agree": 4, "disagree": 0}, "on_each_pair's_order": {"agree": 6, "disagree": 0}, "mean_difference": 0.78, "mean_absolute_difference_as_percent_of_the_mean_size": 8.3, "mean_absolute_difference_in_changes_between_members_as_percent_of_their_mean_size": 33.0}, "B2GP-PLYP-D3(BJ) against ωB97M-V": {"on_each_member's_sign": {"agree": 4, "disagree": 0}, "on_each_pair's_order": {"agree": 6, "disagree": 0}, "mean_difference": 0.643, "mean_absolute_difference_as_percent_of_the_mean_size": 6.8, "mean_absolute_difference_in_changes_between_members_as_percent_of_their_mean_size": 18.8}, "CCSD(T) against ωB97M-V": {"on_each_member's_sign": {"agree": 3, "disagree": 0}, "on_each_pair's_order": {"agree": 3, "disagree": 0}, "mean_difference": 0.35, "mean_absolute_difference_as_percent_of_the_mean_size": 3.6, "mean_absolute_difference_in_changes_between_members_as_percent_of_their_mean_size": 22.5}}}, {"quantity": "the threshold at 0 K of dissociative attachment, with the electron on what remains, in eV", "methods_and_checks": ["A threshold is the least energy that an electron has to bring for the parts at rest, with no barrier or resonance calculated, and a negative one means that the step gives out energy. Single points in PySCF, in a triple-zeta basis with diffuse functions (quadruple zeta for CCSD(T)), on ωB97X-D3(BJ) structures, with a shared spin–orbit shift and, unless the value is vertical, zero-point energy. A member may never have been made. Each ion has the lowest form that any start reached. Other isomers weren't searched for, and may lie lower. Thresholds of attachment aren't checked against measurements."], "members": [{"member": "e⁻ + RhH(CO) → RhH⁻ + CO", "note": "In the reference determinant of CCSD(T), RhH⁻ is a mixture of spins (⟨S²⟩ is 1.13, against 0.75 for a pure doublet), which makes CCSD(T) and B2GP-PLYP-D3(BJ) less sure.", "ωB97M-V": 1.02, "PBE0-D3(BJ)": 1.3, "r²SCAN-D4": 1.47, "B2GP-PLYP-D3(BJ)": 1.69, "CCSD(T)": 1.19}, {"member": "e⁻ + RhH(CO)2 → RhH(CO)⁻ + CO", "ωB97M-V": 0.25, "PBE0-D3(BJ)": 0.51, "r²SCAN-D4": 0.63, "B2GP-PLYP-D3(BJ)": 0.37, "CCSD(T)": 0.29}, {"member": "e⁻ + RhH(CO)3 → RhH(CO)2⁻ + CO", "ωB97M-V": 0.32, "PBE0-D3(BJ)": 0.33, "r²SCAN-D4": 0.22, "B2GP-PLYP-D3(BJ)": 0.19, "CCSD(T)": 0.19}, {"member": "e⁻ + RhH(CO)4 → RhH(CO)3⁻ + CO", "ωB97M-V": -0.33, "PBE0-D3(BJ)": -0.39, "r²SCAN-D4": -0.52, "B2GP-PLYP-D3(BJ)": -0.43}], "agreement": {"margin": 0.05, "all methods": {"on_each_member's_sign": {"agree": 4, "disagree": 0}, "on_each_pair's_order": {"agree": 5, "disagree": 1}}, "PBE0-D3(BJ) against ωB97M-V": {"on_each_member's_sign": {"agree": 4, "disagree": 0}, "on_each_pair's_order": {"agree": 5, "disagree": 1}, "mean_difference": 0.123, "mean_absolute_difference_as_percent_of_the_mean_size": 31.8, "mean_absolute_difference_in_changes_between_members_as_percent_of_their_mean_size": 30.8}, "r²SCAN-D4 against ωB97M-V": {"on_each_member's_sign": {"agree": 4, "disagree": 0}, "on_each_pair's_order": {"agree": 5, "disagree": 1}, "mean_difference": 0.135, "mean_absolute_difference_as_percent_of_the_mean_size": 58.3, "mean_absolute_difference_in_changes_between_members_as_percent_of_their_mean_size": 58.3}, "B2GP-PLYP-D3(BJ) against ωB97M-V": {"on_each_member's_sign": {"agree": 4, "disagree": 0}, "on_each_pair's_order": {"agree": 5, "disagree": 1}, "mean_difference": 0.14, "mean_absolute_difference_as_percent_of_the_mean_size": 53.1, "mean_absolute_difference_in_changes_between_members_as_percent_of_their_mean_size": 63.6}, "CCSD(T) against ωB97M-V": {"on_each_member's_sign": {"agree": 3, "disagree": 0}, "on_each_pair's_order": {"agree": 2, "disagree": 1}, "mean_difference": 0.0267, "mean_absolute_difference_as_percent_of_the_mean_size": 21.4, "mean_absolute_difference_in_changes_between_members_as_percent_of_their_mean_size": 39.0}}}]}